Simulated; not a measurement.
{"formula": "NiZr6N3", "space_group": "P2_1/m", "property": "Bader charges", "method": {"name": "r²SCAN, with Bader's analysis of the density", "program": "our DFT code", "known_error": "In our tests on over 100 crystals, our DFT code's and VASP's mean charges of an element differed by 0.01 e in the median, and by about 0.3 e at most, in perchlorates, where our DFT code's match a calculation with all the electrons."}, "notes": ["Sites are numbered by element in the order of the structure's list, and are given only where an element's atoms differ by 0.05 e or more.", "A Bader charge is not an oxidation state: in a salt it's usually smaller, and in an alloy it also counts how the atoms share the space.", "Our own script averages the atoms' charges, and gives any maximum of the density on a bond between two like atoms of a non-metal or metalloid to those atoms.", "Electrons between the atoms, as in an electride, count as an atom's unless the density has a maximum there."], "structure": {"cell": {"a": 9.826, "b": 3.272, "c": 10.288, "beta": 110.73}, "sites": [["Ni", "2e", 0.1255, 0.25, 0.3862], ["Zr", "2e", 0.032, 0.25, 0.8656], ["Zr", "2e", 0.2676, 0.25, 0.1622], ["Zr", "2e", 0.4326, 0.25, 0.7219], ["Zr", "2e", 0.6517, 0.25, 0.5614], ["Zr", "2e", 0.6607, 0.25, 0.0615], ["Zr", "2e", 0.8657, 0.25, 0.3732], ["N", "2e", 0.224, 0.25, 0.7782], ["N", "2e", 0.461, 0.25, 0.3603], ["N", "2e", 0.8581, 0.25, 0.9837]], "relaxed_in": "r²SCAN", "starting_structure": "a calculated one from the Alexandria database"}, "values": {"mean_charges_e": {"Ni": -1.84, "Zr": 1.27, "N": -1.94}, "charges_of_unlike_sites_e": {"Zr1": 1.76, "Zr2": 1.09, "Zr3": 0.92, "Zr4": 1.47, "Zr5": 1.07, "Zr6": 1.33}, "mean_basin_volumes_Å3": {"Ni": 22.6, "Zr": 15.8, "N": 12.4}}, "ground_state": {"method": "r²SCAN", "program": "our DFT code", "energy_above_hull_meV_per_atom": 93, "magnetic_order": "none"}, "run_times": {"this_property": ["Our DFT code, r²SCAN single point with Bader charges (20 atoms, 300 k-points): 49 s on 16 vCPUs (Intel Xeon)."]}}